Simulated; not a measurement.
{"formula": "BiAl2Te4", "space_group": "P4/nnc", "property": "electric field gradients and quadrupole couplings", "method": {"name": "r²SCAN+rVV10", "program": "dft", "known_error": "In our tests on 74 crystals, 83 quadrupole couplings of various elements lay typically 10% from the measured ones, and within 25% four times in five, though small ones can be far off."}, "notes": ["The gradients are for atoms at rest. Vzz is the tensor's principal value of largest size. A coupling is the size of eQVzz/h, for the isotope's tabulated quadrupole moment Q (Stone, IAEA, INDC(NDS)-0833, 2021, and for Bi arXiv:2503.19488). A site's number counts its element's sites in the structure's order. The gradients are calculated with harder PAW data than usual, which can change the gradients at elements other than Bi by about a tenth.", "Spin–orbit coupling is left out, which can move the gradients at and beside Bi and Te. In our tests it moved some heavy elements' by next to nothing, and Bi's in Bi₂Se₃ by over half.", "The remaining notes are on the crystal's structure and ground state.", "Without spin–orbit coupling, the gap in r²SCAN+rVV10 of a compound of Pb, Bi or Po can be far wider than the real one, as it is in PbTe and Bi₂Te₃.", "With spin–orbit coupling a gap in r²SCAN+rVV10 is usually too narrow, so it needn't be nearer the real one than the gap without."], "caution": "Some of these results are doubtful; see the notes after them.", "structure": {"origin_choice": 2, "cell": {"a": 8.326, "c": 13.479}, "sites": [["Bi", "4e", 0.25, 0.25, 0.1327], ["Al", "4c", 0.25, 0.75, 0.75], ["Al", "4d", 0.25, 0.75, 0], ["Te", "16k", 0.0706, 0.5853, 0.1254]], "relaxed_in": "r²SCAN+rVV10", "starting_structure": "a guess, made by putting other elements into another crystal's structure, and relaxing or resizing it with learned potentials"}, "values": {"sites": {"Bi": {"Vzz_1e21_V_per_m2": -63.4, "asymmetry": 0.0, "Vzz_axis": "along c (towards a neighbouring Bi)", "isotope": "209Bi", "quadrupole_coupling_size_MHz": 647, "highest_NQR_line_MHz": 108}, "Al1": {"Vzz_1e21_V_per_m2": 0.27, "asymmetry": 0.91, "isotope": "27Al", "quadrupole_coupling_size_MHz": 0.962, "highest_NQR_line_MHz": 0.258}, "Al2": {"Vzz_1e21_V_per_m2": -0.29, "asymmetry": 0.0, "isotope": "27Al", "quadrupole_coupling_size_MHz": 1.03, "highest_NQR_line_MHz": 0.309}, "Te": {"Vzz_1e21_V_per_m2": -12.8, "asymmetry": 0.27}}}, "ground_state": {"method": "r²SCAN+rVV10", "program": "dft", "energy_above_hull_meV_per_atom": 0, "magnetic_order": "none"}, "notes_on_the_results": {"notes": ["By Löwdin's projections, Bi's p orbital along the axis of Vzz holds 1.04 electrons, and the two across it 0.82 each on average. These counts move charge from anions to cations, so they compare only between sites with like neighbours, and to about 0.03 electron. In our tests such counts followed large changes of a gradient, but not always those of about 10%.", "Where the asymmetry is near 1, Vzz's sign and axis say little.", "The remaining notes are on the crystal's structure and ground state.", "The ground state's band edges weren't searched for again with spin–orbit coupling, so its gap with that may be too wide."]}, "run_times": {"this_property": ["r²SCAN+rVV10 single point with electric field gradients (28 atoms, 75 k-points, 800 eV cutoff): 44 s on 16 vCPUs (AMD EPYC).", "r²SCAN+rVV10 single point (28 atoms, 75 k-points): 31 s on 16 vCPUs (AMD EPYC).", "Together these used 20 vCPU-minutes."]}}